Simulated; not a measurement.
{"formula": "VN", "space_group": "Fm-3m", "property": "the elastic constants, and the bulk, shear and Young's moduli", "method": {"name": "small strains, starting from the crystal as relaxed in LAK", "program": "VASP 6.6.1", "run_in": "LAK", "as_run": ["VASP strained the relaxed crystal, in LAK."], "in_general": "The cell is strained slightly along each independent direction, its atoms are relaxed, and the elastic constants are read from the stresses, in the ground state's own method and magnetic order. The moduli are Hill's means for a dense polycrystal at 0 K. They say how a perfect crystal gives at first, and nothing of when it yields or breaks. Our DFT code, VASP or ABINIT gives the forces and stresses, and our own scripts fit the constants to them. Outside our DFT code they also relax the atoms, and they correct VASP's stress for its cutoff."}, "notes": ["VASP strained the relaxed crystal, in LAK."], "caution": "Some of these results are doubtful; see the notes after them.", "structure": {"cell": {"a": 4.2}, "sites": [["V", "4a", 0, 0, 0], ["N", "4b", 0.5, 0.5, 0.5]], "relaxed_in": "LAK", "starting_structure": "a measured one from the Crystallography Open Database"}, "values": {"bulk_modulus_in_GPa": null, "shear_modulus_in_GPa": null, "Young's_modulus_in_GPa": null}, "notes_on_the_results": {"notes": ["Stiffness: no reliable result. The energy jumps in a strained cell, as it does where the electrons end in another state, so the stresses give no reliable elastic constants.", "A linear fit to the stresses all the same gives, in GPa, C₁₁ = 375, C₁₂ = 202, C₄₄ = 150 (atoms relaxed under strains of about 2%, averaged over magnetic domains). By those the crystal would be mechanically unstable. These numbers may be far off, and don't count as results."]}, "run_times": {"this_calculation": ["The learned potential PET-OMat, finite-difference Hessian to precondition DFT's relaxation, 7 runs (8 atoms): 9 to 10 s each on 4 vCPUs (Intel Xeon), summing to 69 s.", "VASP, LAK relaxation in a fixed cell for the elastic constants, 7 runs (8 atoms, 4,416 k-points, spin-polarised): from 48 min (5 steps) to 3.1 h (6 steps) on 32 vCPUs, summing to 14 h.", "VASP, LAK single point for the elastic constants (8 atoms, 4,416 k-points, spin-polarised): 58 min on 16 vCPUs (Intel Xeon).", "Together these used 453 vCPU-hours."]}}